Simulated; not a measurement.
{"formula": "NiMoO4", "space_group": "P2/c", "property": "core-level binding energy in X-ray photoemission", "of": {"line": "Mo 3d5/2"}, "method": {"name": "r²SCAN+U (U = 2.4 eV on Ni and 2.7 eV on Mo) without the valence electrons' spin–orbit coupling, with a core electron taken out of one atom in a supercell of 96 atoms, and the valence electrons relaxed (ΔSCF)", "program": "dft", "known_error": "We have set no line with a U against a measurement. Without one, r²SCAN's own energies in crystals with a gap were usually too high, by up to 1.3 eV for a 1s line and 3.8 for others."}, "notes": ["The spins were started in the crystal's antiferromagnetic order.", "Counted from the valence band's top, an energy tells as much of that top as of the atom's charge, and a spectrum that is counted from the Fermi level would lie higher.", "The energies are the calculation's own, with no measured line to set their scale. In the supercell, the DFT code's search for a lower state of the electrons was off. Satellites, vibrations and surfaces are left out.", "The remaining notes are on the crystal's structure and ground state.", "In our tests on oxides of divalent Mn or Ni, the gap in r²SCAN with a U was mostly too narrow, by up to 1.8 eV.", "r²SCAN+U can choose the wrong magnetic order, or give one to a crystal that really has none."], "structure": {"cell": {"a": 4.603, "b": 5.687, "c": 4.871, "beta": 90.77}, "sites": [["Ni", "2e", 0, 0.1611, 0.25], ["Mo", "2f", 0.5, 0.6862, 0.25], ["O", "4g", 0.2425, 0.122, 0.9056], ["O", "4g", 0.2798, 0.3922, 0.4341]], "relaxed_in": "r²SCAN+U (U = 2.4 eV on Ni and 2.7 eV on Mo)", "starting_structure": "a calculated one from the Materials Project"}, "values": {"binding_energy_from_the_valence_band_top_eV": 230.61, "counted_from": "the valence band's top"}, "ground_state": {"method": "r²SCAN+U", "program": "dft", "energy_above_hull_meV_per_atom": 0, "magnetic_order": "antiferromagnetic"}, "notes_on_the_results": {"notes": ["The same calculation in plain r²SCAN gives 230.65 eV.", "The hole leaves the supercell charged. The DFT code adds 0.33 eV for its periodic images, with the electrons' permittivity of 5.8 to 6.9 that it gives in PBEsol+U."]}, "run_times": {"this_property": ["r²SCAN+U single point (24 atoms, 16 k-points, spin-polarised): 15 s on 4 vCPUs (AMD EPYC).", "PBEsol+U DFPT permittivity and Born charges with their ground state (24 atoms, 72 k-points, further k-points of its own for the field's response, spin-polarised): 83 s on 16 vCPUs (AMD EPYC).", "pydefect, image-charge correction: 2 s on 4 vCPUs (AMD EPYC).", "r²SCAN+U ΔSCF core-level binding energy from a ground state and a core-hole run (96 atoms, 4 k-points, spin-polarised): 3.8 min on 16 vCPUs (AMD EPYC).", "r²SCAN single point (24 atoms, 16 k-points, spin-polarised): 15 s on 4 vCPUs (AMD EPYC).", "r²SCAN ΔSCF core-level binding energy from a ground state and a core-hole run (96 atoms, 4 k-points, spin-polarised): 3.9 min on 16 vCPUs (AMD EPYC).", "Together these used 2.5 vCPU-hours."]}}